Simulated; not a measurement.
{"guest": "Ge", "face": "C49-TiSi₂(021)", "about": "Ge in place of Si, from the face inwards. That bears on whether it gathers at the face of a growing film of TiSi2, or is buried in it. The face was cut from the crystal with a = 3.54, b = 13.59, c = 3.57 Å, with Si outermost. By rev-vdW-DF2's static energies this ending would take up more Si even at the film's Si-poor limit, so the real face would probably be partly covered.", "method": "Plane-wave PAW DFT in VASP 6.6.1, with its usual datasets at 450 eV. rev-vdW-DF2 made the structures, from the proposals of the learned potential PET-MAD. RPBE, BEEF-vdW and r²SCAN+rVV10 are single points on those, with all lengths scaled to each one's own lattice. The face is an ideal one, in a small cell with no other defect, and energies are electronic unless they say otherwise. The slab is Ti24Si48, 11.8 Å thick with its lowest 24 atoms held, in a cell of 0.81 nm² by 25.3 Å. Its k-mesh is 2×2 shifted for structures and 4×4 shifted for energies, which are extrapolated from a Gaussian smearing of 0.2 eV, and have a dipole correction. The slab's runs have no spin, and each state was tested for a magnet from one start in rev-vdW-DF2. Against rev-vdW-DF2's, lengths are +0.8% in RPBE, -0.1% in BEEF-vdW, -0.4% in r²SCAN+rVV10. The guest is counted from solid Ge, and the atom that it replaces from solid Si, which needn't be in equilibrium with this compound.", "search": "One Si atom was replaced in each of 4 of its planes, which belong to 2 unlike sublattices. Energies are compared within each. At each site, PET-MAD relaxed 32 starts up to 1.5 Å off the site, and DFT the lowest one or two that stayed within 2.4 Å of it and left the other atoms on theirs. Any structure in which whole planes of the film had slid was set aside, even if lower, since these values are for the unfaulted film. The guest may be lower between the atoms, on top of the face, or where a neighbour has filled the site, none of which is sought here, and nor is any barrier.", "known_errors": ["Our check against measurements, mostly quoted ones, had only lone atoms in pure metals, with no halogen and only two on a lattice site. It added the interstitials' zero-point energies. For the deepest H's energy against the enthalpy of solution in the bulk, in 14 cases (H), rev-vdW-DF2 was off by a mean 0.11 eV (24% of their mean size), and by 21% in the changes between them, which met our mark. The first figure is 42% in RPBE, 52% in BEEF-vdW and 23% in r²SCAN+rVV10. For the face's state against the deepest, beside the enthalpy of segregation, in 15 cases (C, S, Si and H), rev-vdW-DF2 was off by a mean 0.29 eV (23% of their mean size), and by 56% in the changes between them, which missed our mark. The first figure is 25% in RPBE, 25% in BEEF-vdW and 30% in r²SCAN+rVV10. Those on a lattice site were off by 0.70 eV (50%) and 0.75 eV (79%), against measurements that we had marked beforehand as weak.", "In random samples, the differences between a case's states and tops moved by a mean 0.01 eV (1% of their mean size) and at most 0.10 eV, in 174 cases, with two more k-points each way in rev-vdW-DF2. Lone atoms' formation energies then moved by a mean 0.01 eV (1% of their mean size) and at most 0.14 eV, in 171 cases. The Bader charges' grid wasn't tested.", "Our DFT code, a second code with its own datasets, differed on the energies between states and tops by a mean 0.02 eV (1% of their mean size) and at most 0.14 eV, in 122 cases, and in r²SCAN+rVV10 by a mean 0.02 eV (1% of their mean size) and at most 0.15 eV, in 122 cases. It didn't repeat the formation energies.", "On lattice sites, a larger slab moved those differences in rev-vdW-DF2 by a mean 0.11 eV (13% of their mean size) and at most 0.53 eV, in 18 cases, and the formation energies by a mean 0.09 eV (5% of their mean size) and at most 0.59 eV, in 20 cases.", "Between the atoms, a larger slab moved those differences in rev-vdW-DF2 by a mean 0.08 eV (4% of their mean size) and at most 0.37 eV, in 9 cases, and the formation energies by a mean 0.05 eV (4% of their mean size) and at most 0.20 eV, in 9 cases.", "With three times the starts, on the same potential, 1 of 119 states and 1 of 15 tops were new or over 0.05 eV lower."], "sites": [{"site_under_the_outermost_atoms_Å": 0.0, "sublattice": "A", "the_guest_lies": "in the site", "formation_energy_eV": {"rev-vdW-DF2": -0.29, "RPBE": -0.26, "BEEF-vdW": -0.31, "r²SCAN+rVV10": -0.26, "range": "0.05 eV, 18% of their mean size", "signs": "agree"}, "energy_over_that_at_5.4_Å_eV": {"rev-vdW-DF2": -0.55, "RPBE": -0.6, "BEEF-vdW": -0.69, "r²SCAN+rVV10": -0.52, "range": "0.17 eV, 29% of their mean size", "signs": "agree"}, "in_rev-vdW-DF2": {"move_off_the_site_Å": 0.12, "height_over_the_clean_face's_outermost_atoms_Å": 0.12, "nearest_neighbours_Å": {"Si": [2.43], "Ti": [2.71, 2.72, 2.77, 2.77]}, "bader_charge_e": -0.58, "largest_move_of_a_film_atom_Å": 0.03, "it_and_its_neighbours_Å": "Ge 0.00 0.00 0.12; Si -0.21 0.14 -2.29; Ti -2.39 -0.51 -1.06; Ti -0.37 2.42 -1.06; Ti 0.28 -2.36 -1.31; Ti 2.30 0.57 -1.31"}}, {"site_under_the_outermost_atoms_Å": 0.3, "sublattice": "B", "the_guest_lies": "in the site", "formation_energy_eV": {"rev-vdW-DF2": -0.33, "RPBE": -0.31, "BEEF-vdW": -0.35, "r²SCAN+rVV10": -0.3, "range": "0.05 eV, 16% of their mean size", "signs": "agree"}, "energy_over_that_at_5.1_Å_eV": {"rev-vdW-DF2": -0.62, "RPBE": -0.66, "BEEF-vdW": -0.75, "r²SCAN+rVV10": -0.57, "range": "0.18 eV, 28% of their mean size", "signs": "agree"}, "in_rev-vdW-DF2": {"move_off_the_site_Å": 0.16, "height_over_the_clean_face's_outermost_atoms_Å": -0.11, "nearest_neighbours_Å": {"Si": [2.56, 2.56], "Ti": [2.73, 2.88, 2.88]}, "bader_charge_e": -0.34, "largest_move_of_a_film_atom_Å": 0.02, "it_and_its_neighbours_Å": "Ge 0.00 0.00 -0.11; Si -0.42 -1.85 -1.83; Si 1.58 1.05 -1.83; Ti 2.11 -1.46 -1.06; Ti -2.59 -0.37 -1.31; Ti -0.57 2.56 -1.31"}}, {"site_under_the_outermost_atoms_Å": 5.1, "sublattice": "B", "the_guest_lies": "in the site", "formation_energy_eV": {"rev-vdW-DF2": 0.3, "RPBE": 0.35, "BEEF-vdW": 0.39, "r²SCAN+rVV10": 0.27, "range": "0.12 eV, 37% of their mean size", "signs": "agree"}, "in_rev-vdW-DF2": {"move_off_the_site_Å": 0.01, "height_over_the_clean_face's_outermost_atoms_Å": -5.07, "nearest_neighbours_Å": {"Si": [2.56, 2.56, 2.57, 2.57], "Ti": [2.66, 2.68, 2.68, 2.71]}, "bader_charge_e": -0.54, "largest_move_of_a_film_atom_Å": 0.05, "it_and_its_neighbours_Å": "Ge 0.00 0.00 -5.07; Si -1.70 -1.01 -3.46; Si 0.34 1.95 -3.46; Si -0.31 -1.96 -6.70; Si 1.73 0.98 -6.70; Ti -2.13 1.47 -4.45; Ti 0.46 -2.48 -4.16; Ti 2.48 0.45 -4.16; Ti -0.76 0.52 -7.62"}}, {"site_under_the_outermost_atoms_Å": 5.4, "sublattice": "A", "the_guest_lies": "in the site", "formation_energy_eV": {"rev-vdW-DF2": 0.26, "RPBE": 0.34, "BEEF-vdW": 0.38, "r²SCAN+rVV10": 0.26, "range": "0.12 eV, 39% of their mean size", "signs": "agree"}, "in_rev-vdW-DF2": {"move_off_the_site_Å": 0.03, "height_over_the_clean_face's_outermost_atoms_Å": -5.44, "nearest_neighbours_Å": {"Si": [2.44, 2.51], "Ti": [2.59, 2.59, 2.6, 2.6, 2.82, 2.82]}, "bader_charge_e": -0.79, "largest_move_of_a_film_atom_Å": 0.08, "it_and_its_neighbours_Å": "Ge 0.00 0.00 -5.44; Si 1.87 -1.30 -6.32; Si 0.60 -0.42 -3.04; Ti -0.12 2.25 -4.16; Ti -2.15 -0.69 -4.16; Ti 1.26 1.29 -7.31; Ti -0.77 -1.63 -7.31; Ti 0.61 -2.57 -4.46; Ti 2.62 0.34 -4.46"}}], "run_times": ["rev-vdW-DF2 single points on a crystal at several volumes in VASP, 3 runs (2 to 6 atoms): 395 to 1,139 s each on 16 vCPUs (AMD EPYC).", "RPBE single points on a crystal at several volumes in VASP, 3 runs (2 to 6 atoms): 23 to 303 s each on 16 vCPUs (AMD EPYC, Intel Xeon).", "BEEF-vdW single points on a crystal at several volumes in VASP, 3 runs (2 to 6 atoms): 395 to 1,017 s each on 16 vCPUs (AMD EPYC).", "r²SCAN+rVV10 single points on a crystal at several volumes in VASP, 3 runs (2 to 6 atoms): 207 to 1,072 s each on 16 vCPUs (AMD EPYC).", "a search with the learned potential PET-MAD, 5 runs (72 atoms): 45 to 89 s each on 16 vCPUs (AMD EPYC).", "rev-vdW-DF2 relaxation of a slab in VASP, with the learned potential PET-MAD choosing the steps, 6 runs (72 atoms): 470 to 1,435 s each on 16 vCPUs (AMD EPYC, Intel Xeon).", "rev-vdW-DF2 single point on a slab in VASP, with Bader's charges by critic2, 5 runs (72 atoms): 879 to 4,089 s each on 16 vCPUs (AMD EPYC, Intel Xeon).", "RPBE, BEEF-vdW and r²SCAN+rVV10 single points on a slab in VASP, 5 runs (72 atoms): 4,184 to 7,704 s each on 16 vCPUs (Intel Xeon).", "rev-vdW-DF2 test for spin in VASP, 5 runs (72 atoms): 1,001 to 3,175 s each on 16 vCPUs (AMD EPYC, Intel Xeon)."]}